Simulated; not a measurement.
{"formula": "K3AsS4", "space_group": "Pnma", "property": "electric field gradients and quadrupole couplings", "method": {"name": "r²SCAN+rVV10", "program": "dft", "known_error": "In our tests on 74 crystals, 83 quadrupole couplings of various elements lay typically 10% from the measured ones, and within 25% four times in five, though small ones can be far off."}, "notes": ["The gradients are for atoms at rest. Vzz is the tensor's principal value of largest size. A coupling is the size of eQVzz/h, for the isotope's tabulated quadrupole moment Q (Stone, IAEA, INDC(NDS)-0833, 2021). A site's number counts its element's sites in the structure's order.", "The remaining notes are on the crystal's structure and ground state.", "The gap in r²SCAN+rVV10 is typically 20 to 30% too narrow, by our tests."], "caution": "Some of these results are doubtful; see the notes after them.", "values": {"sites": {"K1": {"Vzz_1e21_V_per_m2": -1.35, "asymmetry": 0.82, "isotope": "39K", "quadrupole_coupling_size_MHz": 1.97, "highest_NQR_line_MHz": 1.09}, "K2": {"Vzz_1e21_V_per_m2": 1.67, "asymmetry": 0.57, "isotope": "39K", "quadrupole_coupling_size_MHz": 2.43, "highest_NQR_line_MHz": 1.28}, "As": {"Vzz_1e21_V_per_m2": -1.96, "asymmetry": 0.86, "Vzz_axis": "along b", "isotope": "75As", "quadrupole_coupling_size_MHz": 14.8, "highest_NQR_line_MHz": 8.24}, "S1": {"Vzz_1e21_V_per_m2": 20.8, "asymmetry": 0.0, "isotope": "33S", "quadrupole_coupling_size_MHz": 34.9, "highest_NQR_line_MHz": 17.5}, "S2": {"Vzz_1e21_V_per_m2": 21.6, "asymmetry": 0.02, "isotope": "33S", "quadrupole_coupling_size_MHz": 36.2, "highest_NQR_line_MHz": 18.1}, "S3": {"Vzz_1e21_V_per_m2": 21.9, "asymmetry": 0.05, "isotope": "33S", "quadrupole_coupling_size_MHz": 36.7, "highest_NQR_line_MHz": 18.4}}}, "structure": {"cell": {"a": 9.045, "b": 10.523, "c": 9.244}, "sites": [["K", "4c", 0.1406, 0.25, 0.0842], ["K", "8d", 0.0554, 0.5435, 0.299], ["As", "4c", 0.2198, 0.25, 0.5209], ["S", "4c", 0.0043, 0.25, 0.4142], ["S", "4c", 0.1896, 0.25, 0.7536], ["S", "8d", 0.161, 0.5793, 0.9617]], "relaxed_in": "r²SCAN+rVV10", "starting_structure": "a calculated one from the Materials Project"}, "ground_state": {"method": "r²SCAN+rVV10", "program": "dft", "energy_above_hull_meV_per_atom": 0, "magnetic_order": "none"}, "notes_on_the_results": {"notes": ["By Löwdin's projections, As's p orbital along the axis of Vzz holds 0.93 electrons, and the two across it 0.92 each on average. These counts move charge from anions to cations, so they compare only between sites with like neighbours, and to about 0.03 electron. In our tests an imbalance of under 0.2 electron followed the gradient poorly.", "Where the asymmetry is near 1, Vzz's sign and axis say little.", "The remaining notes are on the crystal's structure and ground state.", "The crystal's relaxation began in space group Pna2_1 with 32 atoms in the primitive cell, and ended within 0.03 Å of the higher symmetry of space group Pnma.", "An estimate puts this formula's other structure higher. It rests on a stored DFT result in the DFT code's r²SCAN, shifted by a fit to the scale of the DFT code's r²SCAN+rVV10. Only the shift depends on a structure that a learned potential relaxed."]}, "run_times": {"this_property": ["r²SCAN+rVV10 single point with electric field gradients (32 atoms, 54 k-points): 30 s on 16 vCPUs (AMD EPYC).", "r²SCAN+rVV10 single point (32 atoms, 54 k-points): 51 s on 16 vCPUs (AMD EPYC).", "Together these used 22 vCPU-minutes."]}}